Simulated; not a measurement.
{"formula": "La6Sb3TeSe2", "space_group": "C2/m", "property": "electric field gradients and quadrupole couplings", "method": {"name": "r²SCAN+rVV10", "program": "dft", "known_error": "In our tests on 74 crystals, 83 quadrupole couplings of various elements lay typically 10% from the measured ones, and within 25% four times in five, though small ones can be far off."}, "notes": ["The gradients are for atoms at rest. Vzz is the tensor's principal value of largest size. A coupling is the size of eQVzz/h, for the isotope's tabulated quadrupole moment Q (Stone, IAEA, INDC(NDS)-0833, 2021). A site's number counts its element's sites in the structure's order.", "Spin–orbit coupling is left out, which can move the gradients at and beside Sb and Te. In our tests it moved some heavy elements' by next to nothing, and Bi's in Bi₂Se₃ by over half."], "caution": "Some of these results are doubtful; see the notes after them.", "structure": {"cell": {"a": 19.587, "b": 4.526, "c": 8.985, "beta": 102.69}, "sites": [["La", "4i", 0.169, 0, 0.0784], ["La", "4i", 0.1698, 0, 0.5918], ["La", "4i", 0.496, 0, 0.2429], ["Sb", "2a", 0, 0, 0], ["Sb", "4i", 0.3357, 0, 0.6675], ["Te", "2c", 0, 0, 0.5], ["Se", "4i", 0.332, 0, 0.1654]], "relaxed_in": "r²SCAN+rVV10", "starting_structure": "a calculated one from the Alexandria database"}, "values": {"sites": {"La1": {"Vzz_1e21_V_per_m2": 1.13, "asymmetry": 0.54, "isotope": "139La", "quadrupole_coupling_size_MHz": 5.6, "highest_NQR_line_MHz": 1.16}, "La2": {"Vzz_1e21_V_per_m2": -1.73, "asymmetry": 0.41, "isotope": "139La", "quadrupole_coupling_size_MHz": 8.62, "highest_NQR_line_MHz": 1.82}, "La3": {"Vzz_1e21_V_per_m2": 1.89, "asymmetry": 0.31, "isotope": "139La", "quadrupole_coupling_size_MHz": 9.39, "highest_NQR_line_MHz": 1.99}, "Sb1": {"Vzz_1e21_V_per_m2": 2.76, "asymmetry": 0.55, "Vzz_axis": "at 76° to its shortest bond (to La)", "isotope": "121Sb", "quadrupole_coupling_size_MHz": 36.3, "highest_NQR_line_MHz": 10.3}, "Sb2": {"Vzz_1e21_V_per_m2": 1.86, "asymmetry": 0.93, "Vzz_axis": "at 70° to its shortest bond (to La)", "isotope": "121Sb", "quadrupole_coupling_size_MHz": 24.5, "highest_NQR_line_MHz": 6.55}, "Te": {"Vzz_1e21_V_per_m2": -3.23, "asymmetry": 0.61}, "Se": {"Vzz_1e21_V_per_m2": -1.91, "asymmetry": 0.5}}}, "ground_state": {"method": "r²SCAN+rVV10", "program": "dft", "energy_above_hull_meV_per_atom": 17, "magnetic_order": "none"}, "notes_on_the_results": {"notes": ["At Sb1, a coarser mesh of k-points changes the gradient by 6%.", "At Sb2, a coarser mesh of k-points changes the gradient by 7%.", "By Löwdin's projections, Sb1's p orbital along the axis of Vzz holds 1.29 electrons, and the two across it 1.29 each on average; Sb2's p orbital along the axis of Vzz holds 1.30 electrons, and the two across it 1.29 each on average. These counts move charge from anions to cations, so they compare only between sites with like neighbours, and to about 0.03 electron. In our tests an imbalance of under 0.2 electron followed the gradient poorly.", "At La1, La2, La3, Te and Se, a coarser mesh of k-points may change the gradient by up to a quarter, or by 0.04 × 10²¹ V/m² where it is small.", "Where the asymmetry is near 1, Vzz's sign and axis say little."]}, "run_times": {"this_property": ["r²SCAN+rVV10 single point with electric field gradients, 2 runs (12 atoms): 21 s (270 k-points) and 44 s (588 k-points) on 16 vCPUs (AMD EPYC).", "r²SCAN+rVV10 single point (12 atoms, 270 k-points): 31 s on 16 vCPUs (AMD EPYC).", "Together these used 26 vCPU-minutes."]}}